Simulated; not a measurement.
{"formula": "Cu2Al2SeS3", "space_group": "C2", "property": "electric field gradients and quadrupole couplings", "method": {"name": "r²SCAN", "program": "dft", "known_error": "In our tests on 74 crystals, 83 quadrupole couplings of various elements lay typically 10% from the measured ones, and within 25% four times in five, though small ones can be far off."}, "notes": ["The gradients are for atoms at rest. Vzz is the tensor's principal value of largest size. A coupling is the size of eQVzz/h, for the isotope's tabulated quadrupole moment Q (Stone, IAEA, INDC(NDS)-0833, 2021). A site's number counts its element's sites in the structure's order.", "The remaining notes are on the crystal's structure and ground state.", "r²SCAN puts Cu's and Ag's filled d levels too high, so such a compound's gap is typically 0.6 to 1.1 eV too narrow, and can close."], "caution": "Some of these results are doubtful; see the notes after them.", "values": {"sites": {"Cu": {"Vzz_1e21_V_per_m2": 1.53, "asymmetry": 0.38, "Vzz_axis": "at 68° to its shortest bond (to S)", "isotope": "63Cu", "quadrupole_coupling_size_MHz": 8.15, "highest_NQR_line_MHz": 4.17}, "Al": {"Vzz_1e21_V_per_m2": -0.29, "asymmetry": 0.82, "isotope": "27Al", "quadrupole_coupling_size_MHz": 1.04, "highest_NQR_line_MHz": 0.283}, "Se": {"Vzz_1e21_V_per_m2": -9.53, "asymmetry": 0.81}, "S1": {"Vzz_1e21_V_per_m2": 3.94, "asymmetry": 0.75, "isotope": "33S", "quadrupole_coupling_size_MHz": 6.61, "highest_NQR_line_MHz": 3.6}, "S2": {"Vzz_1e21_V_per_m2": -4.19, "asymmetry": 0.74, "isotope": "33S", "quadrupole_coupling_size_MHz": 7.03, "highest_NQR_line_MHz": 3.83}}}, "structure": {"cell": {"a": 11.871, "b": 5.365, "c": 5.369, "beta": 116.57}, "sites": [["Cu", "4c", 0.1321, 0, 0.8676], ["Al", "4c", 0.1274, 0.5205, 0.3839], ["Se", "2a", 0, 0.2625, 0], ["S", "2b", 0, 0.7578, 0.5], ["S", "4c", 0.2501, 0.2652, 0.7413]], "relaxed_in": "r²SCAN", "starting_structure": "a calculated one from the Open Quantum Materials Database"}, "ground_state": {"method": "r²SCAN", "program": "dft", "energy_above_hull_meV_per_atom": 5, "magnetic_order": "none"}, "notes_on_the_results": {"notes": ["By Löwdin's projections, Cu's d orbitals hold 9.84 electrons, and dxy + dx²−y² − (dxz + dyz)/2 − dz² is −0.01, with z along the axis of Vzz. These counts move charge from anions to cations, so they compare only between sites with like neighbours, and to about 0.03 electron. A positive imbalance makes Vzz more positive, but uneven p orbitals, which aren't counted, often outweigh it.", "Where the asymmetry is near 1, Vzz's sign and axis say little."]}, "run_times": {"this_property": ["r²SCAN single point with electric field gradients (8 atoms, 245 k-points): 15 s on 4 vCPUs (AMD EPYC).", "r²SCAN single point (8 atoms, 245 k-points): 21 s on 4 vCPUs (AMD EPYC).", "Together these used 2.4 vCPU-minutes."]}}